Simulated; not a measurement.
{"formula": "InAs", "space_group": "F-43m", "property": "point defect", "of": {"defect": "Ti on In's site"}, "method": {"name": "HSE06 supercell at one k-point, with the atoms relaxed from where r²SCAN+rVV10 left them after a search in PBEsol, and corrected for its size, with r²SCAN+rVV10's changes of energy in a larger supercell of 128 atoms", "program": "VASP 6.6.1, with our DFT code for the band gap and the permittivities, our DFT code for the step to the valence-band top, and pydefect 0.10.1 for the correction", "known_error": "Twelve levels of V to Ni in five semiconductors, none an oxide or halide, lay 0.2 eV too near the valence band on average and up to 0.75; those tests had no larger supercell and no relaxation in the hybrid. This method failed a later check on impurities in Ge, which was that check's only host with a gap under 1 eV. It missed 9 of 19 measured levels, and we allowed at most a fifth. With each missed one put at a band edge, it was off by 31% of the gap on average, and a guess of mid-gap by 24%. That leaves out 11 more, which it hadn't settled or hadn't been run for. This method failed a later check on 3d metals on a host atom's site, though it would have passed without the cases in Ge. It missed 10 of 29 measured levels, and we allowed at most a fifth. With each missed one put at a band edge, it was off by 22% of the gap on average, and a guess of mid-gap by 22%. That leaves out 16 more, which it hadn't settled or hadn't been run for. Of the 14 in hosts other than Ge it missed 1, and was off by 9%, against that guess's 22%. Any check of this hybrid's levels against measurement, here or in the notes, used r²SCAN's step from the supercell's highest filled level to the valence-band top. None was repeated with the hybrid's own step, which is used here. That step is calculated in our DFT code, and is taken to be the same in VASP."}, "notes": ["Charges from +1 to −3 were calculated, in a supercell of 54 atoms whose images lie 12.9 Å apart. There, at one mean-value k-point, away from Γ, VASP relaxed 19 defect structures with PBEsol, and then, with r²SCAN+rVV10, the best at each charge that the defect held. A relaxation stops, often at its first step in the second functional, once it is predicted to gain under 4 meV more in the first or 8 meV in the second, and that gain is counted. One that runs out of steps may have up to 50 meV left. The size correction (after Kumagai and Oba) uses a static permittivity of 14.9, from our DFT code's perturbation theory with r²SCAN. That functional gives this crystal a direct gap of only 0.15 eV, so the permittivity is a rough one, from a coarse k-mesh that avoids the points of high symmetry.", "Where Ti has a partly filled d or f shell, its levels are less sure, since its starting structures and spins come from semilocal functionals, and a hybrid too can misplace such a shell.", "Only the nearest neighbours are listed, so longer bonds may be left out."], "caution": "The crystal's structure or ground state is in some doubt; see the notes after the results.", "values": {"host_band_gap_eV": 0.43, "stable_charges": [1, 0], "transition_levels": [{"charges": "+1/0", "above_valence_band_eV": 0.32, "below_conduction_band_eV": 0.11}]}, "structure": {"cell": {"a": 6.082}, "sites": [["In", "4a", 0, 0, 0], ["As", "4c", 0.25, 0.25, 0.25]], "relaxed_in": "r²SCAN+rVV10", "starting_structure": "a measured one from the Crystallography Open Database"}, "ground_state": {"method": "r²SCAN+rVV10", "program": "our DFT code", "energy_above_hull_meV_per_atom": 0, "magnetic_order": "none"}, "notes_on_the_results": {"notes": ["VASP then relaxed the perfect cell and three of the defect's structures in HSE06, on the same lattice but without dispersion forces. The perfect cell's atoms hardly moved. The valence-band top is the perfect cell's highest level, moved by HSE06's own step from its k-point to the true top, and the gap of 0.4 eV is HSE06's by our DFT code. The step from the perfect cell's highest filled level to the valence-band top is 0.16 eV, by two HSE06 runs in our DFT code on r²SCAN+rVV10's structures: the perfect supercell at its one k-point, and the crystal's own cell on a k-mesh. Having only one k-point shifts that level, usually downwards through the exact exchange, and counting the step from it cancels that error.", "With r²SCAN+rVV10, VASP also relaxed the states that are stable or nearly so in a larger supercell, of 128 atoms whose images lie 17.2 Å apart, and corrected them likewise. That changed their energies by −0.02 eV at +1 and 0.00 eV at 0. HSE06 wasn't run in that cell, and its energies at those charges are given the same changes.", "As the Fermi level rises through the gap, the defect's charge goes from +1 to 0. (+1/0) lies 0.32 eV above the valence-band top and 0.11 eV below the conduction-band bottom. No negative state was found to be stable in the gap.", "Counting from the valence-band top, the study from r²SCAN+rVV10's energies, in the same gap, has (+1/0) shallow, under 0.01 eV from the conduction-band bottom by a hydrogen-like model.", "At a charge of +1, it has 4 As at 2.50 Å, where In had 4 As at 2.63 Å. At a charge of 0, with one unpaired electron and 88% of the atoms' spin on one Ti, it has 4 As at 2.55 Å, where In had 4 As at 2.63 Å.", "The defect's own relaxation in HSE06 gained 0.00 eV at +1, 0.01 eV at 0 and 0.02 eV at −1.", "The remaining notes are on the crystal's structure and ground state.", "In r²SCAN+rVV10, a gap as narrow as this crystal's is often half the real one, or less."]}, "run_times": {"this_property": ["Our DFT code, r²SCAN single point, 2 runs (2 atoms): 2 s (6×6×6 k-mesh) and 6 s (9×9×9 k-mesh) on 4 vCPUs (AMD EPYC 9R45).", "Our DFT code, r²SCAN single point with band energies, 4 runs (2 atoms, 7×7×7 k-mesh): from 3 s (bands at 2 k-points) to 5 s (bands at 4 k-points) on 4 vCPUs, summing to 16 s.", "Our DFT code, HSE06 single point with band energies, 2 runs (2 atoms, 7×7×7 k-mesh): 5 s (bands at 1 k-point) and 17 s (bands at 2 k-points) on 16 vCPUs (AMD EPYC).", "Our DFT code, r²SCAN DFPT permittivity and Born charges with their ground state (2 atoms, 5×5×5 k-mesh): 16 s on 4 vCPUs (Intel Xeon Platinum 8488C).", "Our DFT code, r²SCAN DFPT Γ-point phonons with their ground state (2 atoms, 5×5×5 k-mesh): 31 s on 4 vCPUs (Intel Xeon Platinum 8259CL).", "pydefect, finite-size charge corrections, 29 runs: 2 to 5 s each on 4 vCPUs, summing to 91 s.", "Our DFT code, HSE06 single point of the perfect supercell for the step to the valence-band top (54 atoms, 1 k-point): 71 s on 16 vCPUs (Intel Xeon).", "Our DFT code, HSE06 single point with band edges for the step to the valence-band top (2 atoms, 392 k-points): 26 s on 16 vCPUs (Intel Xeon).", "Its runs, timed or not, include those on the perfect crystal, and the semilocal search for the defect's structures."]}}